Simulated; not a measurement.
{"molecule": "HNMe2", "what": "The cross section and rate for the ionisation of dimethylamine by electrons, with its polarisability, in the gas", "formula": "C2H7N", "smiles": "CNC", "about": "Each species is calculated as one molecule in vacuum, in its lowest form found. Molecules are chosen to fill series, and some have never been made.", "series": ["The ions of alkylamines, in the gas"], "method": {"structure": "The lowest form found of the neutral, a singlet, from starts that the learned potential OrbMol-v2 proposed. It was relaxed in ωB97X-D3(BJ), in PySCF.", "cross_section": "The binary-encounter-Bethe (BEB) model of Kim and Rudd (Phys. Rev. A 50, 3954), a formula with no fitted constant, on the binding and kinetic energies of Hartree–Fock orbitals from PySCF 2.15.1. Those are in def2-TZVP. The level with the largest share (100%) of the orbital that ωB97X-D3(BJ)'s ion lacks is moved to ωB97M-V's vertical ionisation energy, as is any that lies above that, and the others keep Hartree–Fock's energies, which are often too deep. The rates depend strongly on those levels, so they're rougher than the peak. It's the total over all the ions that a collision gives, but leaves out excitation followed by autoionisation. Orbitals of like energies are listed together.", "on_G₀W₀'s_levels": "The same sum, on ωB97X-D3(BJ)'s orbitals in that basis, with their binding energies from PySCF's G₀W₀ (density-fitted, by analytic continuation), and with no level moved. Each estimates a band of the photoelectron spectrum, without spin–orbit coupling, though beyond about 20 eV a real band often breaks up into satellites. Levels that DFT puts deeper than 40 eV only keep DFT's energies, and are marked so. A level's make-up is Löwdin's, in the free atoms' orbitals.", "dipole_and_polarisability": "ωB97M-V without its VV10 term, in PySCF, with all electrons in x2c-TZVPPall and diffuse functions. The polarisability is the electronic part alone, from the dipole in small static fields."}, "checks_against_measurements": ["On 13 measured peak cross sections of main-group molecules (etchants, CO2 and halides of Si, Ga, Ge and Sn), BEB on Hartree–Fock's levels is off by a mean of 1.54 Å² (20.6%), and it misses the limits that were set beforehand (20% in values, 50% in their differences, and 85% of those with the right sign). Its mean signed error is -9.8%, and its largest is 3.71 Å². Its differences between related molecules are 38% off, and 10 of the 11 that are clearly not zero have the right sign. On those 13, BEB on G₀W₀'s levels is off by 22.7%, and misses the limits too. On 7 more (alcohols, oxides of nitrogen and C2H2), which are too few to judge, the two are off by 12.5% and 20.6%, or 16.1% and 19.5% with a rough value for SiMe4.", "The rates, and the cross sections away from the peak, aren't checked.", "On 240 measured photoelectron bands up to 20 eV, of 50 small closed-shell molecules with no metal (matched in order), G₀W₀ is off by a mean of 0.24 eV (1.6%) and at most 1.0 eV, which passes the limit of 3% that was set beforehand. On 58 measured first bands of closed shells, many with heavy atoms, G₀W₀ is off by a mean of 0.15 eV (1.3%) and at most 0.5 eV, which passes the limit of 3% that was set beforehand. Radicals' aren't checked.", "On 16 measured polarisabilities (of hydrides, halides, three metallocenes and OsO4), ωB97M-V is off by a mean of 0.31 Å³ (3.6%), which passes the limit of 6% that was set beforehand, as do its trends. Its mean signed error is -2.2%, and its largest is 0.93 Å³. Its differences between related molecules are 11% off, and 23 of the 23 that are clearly not zero have the right sign."], "vertical_ionisation_energy_eV": {"ωB97M-V": 8.93, "PBE0-D3(BJ)": 8.78, "r²SCAN-D4": 8.68, "B2GP-PLYP-D3(BJ)": 8.92, "CCSD(T)": 9.01}, "Hartree–Fock_orbitals_[binding_eV,kinetic_eV,electrons]": [[10.0, 43.1, 2, "moved to the ionisation energy"], [13.8, 33.5, 4], [14.6, 27.6, 2], [16.0, 34.5, 2], [16.6, 26.9, 2], [17.9, 31.0, 2], [23.2, 37.5, 2], [25.7, 37.0, 2], [32.6, 46.7, 2], [305.8, 435.9, 4], [422.8, 601.9, 2]], "BEB_cross_section_Å²": {"10 eV": 0.152, "12 eV": 0.445, "15 eV": 0.984, "20 eV": 2.65, "30 eV": 5.33, "50 eV": 7.67, "70 eV": 8.22, "100 eV": 8.07, "200 eV": 6.45, "500 eV": 3.8, "1000 eV": 2.3}, "its_peak": {"eV": 77, "Å²": 8.25}, "BEB_rate_coefficient_for_Maxwellian_electrons_m³_per_s": {"kT = 2 eV": {"value": 2.3e-16, "with_the_methods'_highest_and_lowest_ionisation_energies": [2.2e-16, 2.6e-16]}, "kT = 3 eV": {"value": 1.6e-15, "with_the_methods'_highest_and_lowest_ionisation_energies": [1.6e-15, 1.8e-15]}, "kT = 5 eV": {"value": 1e-14, "with_the_methods'_highest_and_lowest_ionisation_energies": [9.9e-15, 1.1e-14]}, "kT = 10 eV": {"value": 5.4e-14, "with_the_methods'_highest_and_lowest_ionisation_energies": [5.3e-14, 5.5e-14]}}, "on_G₀W₀'s_levels": {"G₀W₀_levels_[binding_eV,kinetic_eV,electrons,make-up]": [[9.1, 44.3, 2, "71% N 2p"], [13.2, 34.4, 2, "53% C 2p, 32% H 1s"], [13.3, 33.7, 2, "40% H 1s, 39% C 2p"], [14.0, 28.2, 2, "59% C 2p, 38% H 1s"], [15.2, 35.6, 2, "48% C 2p, 29% N 2p"], [15.6, 26.8, 2, "53% C 2p, 27% H 1s"], [16.9, 31.8, 2, "37% C 2p, 32% N 2p"], [21.0, 38.4, 2, "37% H 1s, 26% C 2s"], [23.0, 38.1, 2, "48% C 2s, 32% H 1s"], [28.2, 47.4, 2, "45% N 2s, 23% C 2s"], [279.8, 435.5, 4, "99% C 1s", "DFT's"], [391.6, 601.4, 2, "100% N 1s", "DFT's"]], "BEB_cross_section_Å²": {"10 eV": 0.114, "12 eV": 0.389, "15 eV": 1.04, "20 eV": 2.94, "30 eV": 5.84, "50 eV": 8.3, "70 eV": 8.84, "100 eV": 8.63, "200 eV": 6.86, "500 eV": 4.03, "1000 eV": 2.44}, "its_peak": {"eV": 76, "Å²": 8.86}, "BEB_rate_coefficient_for_Maxwellian_electrons_m³_per_s": {"kT = 2 eV": 2.1e-16, "kT = 3 eV": 1.6e-15, "kT = 5 eV": 1.1e-14, "kT = 10 eV": 5.8e-14}, "agreement": "Its first level, at 9.13 eV, is 2% above ωB97M-V's vertical ionisation energy. Its peak is 7% above that on Hartree–Fock's levels, and its rate at kT = 3 eV is 2% above theirs."}, "in_ωB97M-V": {"dipole_moment_D": 1.03, "mean_polarisability_Å³": 5.69}, "atoms_in_ωB97X-D3(BJ)_Å": "C 0.000 0.000 0.000; N 1.236 0.763 0.045; C 2.315 0.033 0.691; H 0.109 -0.990 -0.473; H -0.763 0.562 -0.543; H -0.365 -0.158 1.019; H 1.514 1.017 -0.894; H 2.066 -0.124 1.745; H 2.509 -0.956 0.243; H 3.236 0.619 0.651", "run_times": ["ωB97X-D3(BJ) relaxations of a neutral species, with its vibrations, and its single points in four functionals and with spin–orbit coupling, and its ions at that structure, its Hartree–Fock orbitals and its dipole in small fields, in PySCF (10 atoms): 187 s on 4 vCPUs (AMD EPYC).", "ωB97X-D3(BJ) single points of a neutral and its cation, with the neutral's Hartree–Fock orbitals and G0W0 levels, in PySCF (10 atoms): 17 s on 4 vCPUs (AMD EPYC)."]}